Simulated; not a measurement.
{"formula": "HfZr2Au4Sn4", "space_group": "I-42m", "property": "spin–orbit splittings at the band edges", "method": {"name": "r²SCAN with spin–orbit coupling", "program": "dft", "known_error": "In our tests on 11 semiconductors with no atom heavier than tellurium, r²SCAN's split-off energies were typically 5% under the measured ones (in Carrier and Wei, arXiv:cond-mat/0403409), while its gaps are usually too narrow, and its spin splittings have had only one test against measurement (Sakano et al., arXiv:1205.3005)."}, "notes": ["The bands, and so the gap, were made self-consistent with spin–orbit coupling, with no atom moved.", "Coordinates of k are in the reciprocal axes of the conventional cell.", "The remaining notes are on the crystal's structure and ground state.", "In an intermetallic compound, boride, carbide or silicide of a transition metal, the gap in r²SCAN can be too wide as well as too narrow."], "values": {"r²SCAN_gap_without_the_coupling_eV": 0.45, "r²SCAN_gap_with_the_coupling_eV": 0.42, "valence_top_at": "near k = (0.49, 0.49, 0.01)", "conduction_bottom_at": "near k = (0.03, 0.03, 1)", "valence_spin_splitting_meV": 5, "valence_spin_splitting_coefficient_α_eV_Å": 0.28, "conduction_spin_splitting_meV": 24, "conduction_spin_splitting_coefficient_α_eV_Å": 0.28}, "structure": {"cell": {"a": 6.431, "c": 12.877}, "sites": [["Hf", "2a", 0, 0, 0], ["Zr", "4d", 0, 0.5, 0.25], ["Au", "8i", 0.2375, 0.2375, 0.1267], ["Sn", "4c", 0, 0.5, 0], ["Sn", "4e", 0, 0, 0.2661]], "relaxed_in": "r²SCAN", "starting_structure": "a calculated one from the Open Quantum Materials Database"}, "ground_state": {"method": "r²SCAN", "program": "dft", "energy_above_hull_meV_per_atom": 0, "magnetic_order": "none"}, "notes_on_the_results": {"notes": ["Without the coupling, the conduction edge at the zone-boundary point k = (0, 0, 1) has three levels within 254 meV. With it, the second pair of levels there lies 115 meV higher than the first, and the third 320 meV higher. The closest fit to one threefold level has a split-off energy of 143 meV. That doesn't count as a value, since without the coupling another level lies only 271 meV beyond them, and may be among those pairs.", "Without the coupling, the valence edge isn't a threefold level that lies clear of the other bands, so it gets no split-off energy.", "Spins at the valence edge: the band's two branches lie 5.0 meV apart. The edge lies 0.011 Å⁻¹ from the zone-boundary point k = (0.5, 0.5, 0), where time reversal makes them meet, and 1.3 meV higher than the band there. Near that point they part by 2αk, with a linear coefficient α of 0.28 eV Å along [1 1 0], 0.15 along [1 −1 0], and next to nothing at right angles to both. The spins turn the opposite way to k as k goes round the point, in Dresselhaus's pattern. Their component along any one axis makes up at most 77% of their squared length, with each direction of k weighted by its splitting squared. The points that are equivalent to it, or nearly, have other axes, and over them all the share is 50%. Rashba's pattern makes up 8% of the spins' squared length, with the same weights.", "Spins at the conduction edge: the band's two branches lie 24 meV apart. The edge lies 0.043 Å⁻¹ from the zone-boundary point k = (0, 0, 1), where time reversal makes them meet, and 5.4 meV lower than the band there. Near that point they part by 2αk, with a linear coefficient α of 0.28 eV Å across [0 0 1] and next to nothing along it. The two branches carry next to no spin."]}, "run_times": {"this_property": ["r²SCAN+SOC single point with band energies (11 atoms, 75 k-points, with a search for the band edges over many further k-points): 47 s on 16 vCPUs (AMD EPYC)."]}}